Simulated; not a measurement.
{"formula": "La2Co3ZnGe4", "space_group": "P-4m2", "property": "plasma frequency and Fermi velocity", "method": {"name": "r²SCAN", "program": "The DFT code and BoltzTraP2 26.3.1", "known_error": "In our tests on 28 metals, its plasma frequencies missed the measured ones by 13% in the median and were mostly too high, most of all in the magnets Fe and FeSn, at 1.7 and 2.6 times the measured."}, "notes": ["BoltzTraP2 interpolated the bands from 1066 irreducible k-points. The sums over the Fermi surface are at 300 K, without spin–orbit coupling. The plasma frequency is Drude's, unscreened. All electrons are taken to have one mean free path λ, which isn't calculated. Correlations that make electrons heavier are left out.", "These are the figures of the magnetic order that is given, and can change much with that order.", "The remaining notes are on the crystal's structure and ground state.", "r²SCAN puts the magnetic metals Cr, Fe and Co too low in energy beside many of their compounds, so one that has been made can seem unstable, most of all where that element is among its competing phases.", "r²SCAN can give a metal moments that are too large, or that the real one lacks, and can choose the wrong order."], "values": {"plasma_frequency_eV": 2.69, "rms_fermi_velocity_1e5_m_per_s": 2.83, "resistivity_times_mean_free_path_1e-16_ohm_m2": 20.9, "lowest_plasma_frequency_eV": 1.76, "highest_plasma_frequency_eV": 3.05, "resistivity_times_mean_free_path_along_best_axis_1e-16_ohm_m2": 16.9, "resistivity_times_mean_free_path_along_worst_axis_1e-16_ohm_m2": 39.8}, "structure": {"cell": {"a": 4.214, "c": 9.966}, "sites": [["La", "2g", 0, 0.5, 0.258], ["Co", "1a", 0, 0, 0], ["Co", "2g", 0, 0.5, 0.6147], ["Zn", "1b", 0.5, 0.5, 0], ["Ge", "1c", 0.5, 0.5, 0.5], ["Ge", "1d", 0, 0, 0.5], ["Ge", "2g", 0, 0.5, 0.8532]], "relaxed_in": "r²SCAN", "starting_structure": "a calculated one from the Alexandria database"}, "ground_state": {"method": "r²SCAN", "program": "dft", "energy_above_hull_meV_per_atom": 49, "magnetic_order": "antiferromagnetic"}, "notes_on_the_results": {"notes": ["The plasma frequency is 3.05 eV in the ab plane and 1.76 along c, with a root mean square of 2.69. On their own k-mesh, these sums have 0.61 states per eV and atom at the Fermi level.", "The resistivity times λ is 16.9 × 10⁻¹⁶ Ω m² in the ab plane and 39.8 along c, with a harmonic mean of 20.9."]}, "run_times": {"this_property": ["r²SCAN single point with band energies, 11 runs (20 atoms, 243 k-points, spin-polarised): from 72 s (bands at 30 k-points) to 5.9 min (bands at 320 k-points) on 16 vCPUs (AMD EPYC), summing to 39 min.", "BoltzTraP2, band interpolation and Boltzmann transport, 5 runs (20 atoms, 20 bands): from 3 s (30 irreducible k-points) to 12 s (1,066 irreducible k-points) on 4 vCPUs (AMD EPYC), summing to 28 s.", "Together these used 10 vCPU-hours."]}}